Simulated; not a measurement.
{"material": "CuPd(110) on C-ended W₂C(110) (ζ-Fe₂N structure)", "family": "metal films on conducting carbides and nitrides", "design": {"metal": "CuPd(110)", "substrate": "W2C(110):C"}, "interface": "CuPd(110) on C-ended W₂C(110) (ζ-Fe₂N structure)", "metal_structure": "caesium chloride", "model": "A clean film on a clean face, at 0 K. It is strained to a common cell with at least six of its atoms to a layer, and never to a smaller one or a multiple of that, even where the two lattices match, so it usually meets the face at many different sites. The work of adhesion is the work to part them, or twice the metal's surface energy if that is less. The contact angle follows from it by the Young–Dupré equation.", "method": "r²SCAN+rVV10 with PAW at 450 eV, in the DFT code. The learned potential PET-MAD searched for the face's reconstruction and the film's placing, and DFT relaxed the lowest that it found, with the ceramic's lower half held and the film's outer layers rigid. There is no dipole correction. Each material's crystal and surface energy, and an insulator's band edges, were calculated once beforehand, and aren't among this design's timed runs.", "check_against_measurements": {"summary": "The work of adhesion was compared with published wetting, mostly read at second hand (Samsonov 1980, Xiao 1996, Nicholas 1998, Frage 2002, and others). Nearly all is of liquid drops, whose works were divided by 0.78, the median ratio of the liquids' measured tensions to the calculated surface energies. Only six pairs on these crystals were scored, too few for a verdict. Changes between Ag, Cu, Co and Ni on TiN were 0.89 J/m² off, against 1.68 for predicting none. The one change of substrate was 2.7 J/m² off, against a single doubtful angle for Co on ZrN, so the least change is supported only for a change of metal. On TiN and TiC, Ag, Cu, Co and Sn came out 0.5 to 1.2 J/m² too high. Pairs that reacted in the laboratory or were disputed were left out, though some are allowed here, such as Co on TiC. The angle was not scored, and the height is unchecked. Those six are all on the rock salt structure. Two that were found later, Cu on Mo₂C and Ag on Ti₂SnC, were missed by 0.1 and 0.2 J/m². The second was calculated to wet fully, so its value is just twice silver's surface energy. The other structures are unchecked, as are films of Sb, Bi and compounds.", "properties": {"work of adhesion": {"bar": "missed, with an error in a change of 1.30 J/m² where at most 0.45 was allowed, on 4 independent changes where 8 were needed", "least_change_taken_as_resolved": "1.5 J/m²"}}}, "known_limit": "The work to part is the strained film's, while the metal's surface energy is the unstrained one. The contact angle, the cap on the work of adhesion and any interface energy therefore mix the two, and may be biased where the strain changes the film's area by over 5%, as it does in this cell. The size of that bias wasn't calculated.", "warnings": ["This face's ending names its highest atoms, or an ionic crystal's highest cation, which needn't make up its whole outer plane.", "The film is perfectly ordered, and none of its elements is let gather at a face. Its contact angle is only formal."], "work_of_adhesion_J_per_m2": 3.25, "work_to_part_J_per_m2": 3.25, "work_to_part_before_sides_relax_J_per_m2": 3.47, "work_to_part_by_PET_MAD_J_per_m2": 2.64, "given_back_as_sides_relax_J_per_m2": {"film": 0.07, "ceramic": 0.15}, "contact_angle_degrees": 48, "metal_surface_energy_J_per_m2": 1.95, "ceramic_surface_energy_mean_of_both_faces_J_per_m2": 3.34, "first_layer_above_highest_ceramic_atom_angstrom": 1.74, "first_layer_to_nearest_ceramic_atom": {"Cu–W": {"least_angstrom": 2.54, "mean_angstrom": 2.6, "film_atoms": 3, "film_atoms_near_the_least": 3, "near_means_within_angstrom": 0.35}, "Cu–C": {"least_angstrom": 2.12, "mean_angstrom": 2.44, "film_atoms": 3, "film_atoms_near_the_least": 2, "near_means_within_angstrom": 0.35}, "Pd–W": {"least_angstrom": 2.61, "mean_angstrom": 2.72, "film_atoms": 3, "film_atoms_near_the_least": 3, "near_means_within_angstrom": 0.35}, "Pd–C": {"least_angstrom": 2.13, "mean_angstrom": 2.36, "film_atoms": 3, "film_atoms_near_the_least": 2, "near_means_within_angstrom": 0.35}}, "in_the_top_angstrom_of_a_cell_of_the_bare_face": "4 C and 2 W", "area_angstrom2": 39.9, "film_principal_strains": [0.057, 0.0113], "angle_as_laid_between_film_shortest_in_plane_bond_and_face_shortest_repeat_degrees": 0.0, "k_mesh": [5, 3, 1], "crystals": ["W₂C is indexed in Pbcn, with a = 4.710 Å, b = 6.064 Å, c = 5.195 Å, as DFT relaxed it. It started from the Materials Project's entry mp-2034, which PET-MAD relaxed first.", "CuPd is indexed in Pm-3m, with a = 2.966 Å, as DFT relaxed it. It started from the Crystallography Open Database's entry 9008813, which PET-MAD relaxed first."], "structure_relaxed_by_PET_MAD": {"cell_angstrom": [[0.0, -5.195, 0.0], [7.679, 0.0, 0.0], [0.0, 0.0, 29.31]], "elements": ["W", "W", "C", "C", "C", "C", "W", "W", "W", "W", "W", "W", "W", "W", "C", "C", "C", "C", "W", "W", "W", "W", "W", "W", "W", "W", "C", "C", "C", "C", "W", "W", "W", "W", "W", "W", "Pd", "Pd", "Pd", "Cu", "Cu", "Cu", "Pd", "Pd", "Pd", "Cu", "Cu", "Cu", "Pd", "Pd", "Pd", "Cu", "Cu", "Cu", "Pd", "Pd", "Pd", "Cu", "Cu", "Cu"], "positions_angstrom": [[2.902, -2.108, 15.52], [6.774, -0.492, 15.495], [1.016, -1.291, 15.77], [4.849, -1.349, 15.811], [3.658, -3.925, 14.886], [7.502, -3.887, 14.818], [1.735, -4.743, 14.682], [5.575, -3.065, 14.736], [4.384, -0.396, 13.9], [0.526, -2.201, 13.865], [3.226, -3.009, 12.919], [7.043, -4.783, 12.886], [2.024, -0.405, 12.03], [5.856, -2.193, 12.029], [3.954, -1.277, 11.99], [0.114, -1.319, 11.972], [6.626, -3.89, 11.03], [2.788, -3.895, 11.043], [4.7, -4.763, 11.042], [0.867, -3.029, 11.025], [7.377, -0.422, 10.085], [3.537, -2.176, 10.085], [6.082, -3.032, 9.182], [2.242, -4.761, 9.183], [4.942, -0.327, 8.243], [1.103, -2.272, 8.242], [6.859, -1.285, 8.284], [3.019, -1.313, 8.284], [3.2, -4.058, 5.502], [7.039, -3.735, 5.5], [0.01, -4.768, 7.279], [3.85, -3.025, 7.279], [2.428, -0.471, 6.526], [6.268, -2.126, 6.526], [1.415, -3.071, 5.757], [5.256, -4.722, 5.756], [8.809, -5.255, 17.531], [13.787, -7.104, 17.615], [11.286, -3.526, 17.664], [11.418, -6.061, 17.62], [8.711, -7.862, 17.446], [13.826, -4.434, 17.668], [10.043, -7.052, 19.628], [7.531, -3.536, 19.609], [12.61, -5.33, 19.72], [10.031, -4.463, 19.667], [7.492, -6.14, 19.624], [12.606, -7.934, 19.713], [8.8, -5.357, 21.712], [13.919, -7.088, 21.712], [11.359, -3.625, 21.712], [11.359, -6.222, 21.712], [8.8, -7.954, 21.712], [13.919, -4.491, 21.712], [10.08, -7.088, 23.81], [7.52, -3.625, 23.81], [12.639, -5.356, 23.81], [10.08, -4.491, 23.81], [7.52, -6.222, 23.81], [12.639, -7.954, 23.81]]}, "structure_relaxed_by_DFT": {"cell_angstrom": [[0.0, -5.195, 0.0], [7.679, 0.0, 0.0], [0.0, 0.0, 29.31]], "elements": ["W", "W", "C", "C", "C", "C", "W", "W", "W", "W", "W", "W", "W", "W", "C", "C", "C", "C", "W", "W", "W", "W", "W", "W", "W", "W", "C", "C", "C", "C", "W", "W", "W", "W", "W", "W", "Pd", "Pd", "Pd", "Cu", "Cu", "Cu", "Pd", "Pd", "Pd", "Cu", "Cu", "Cu", "Pd", "Pd", "Pd", "Cu", "Cu", "Cu", "Pd", "Pd", "Pd", "Cu", "Cu", "Cu"], "positions_angstrom": [[2.939, -2.109, 15.506], [6.807, -0.492, 15.474], [1.046, -1.278, 15.746], [4.882, -1.354, 15.788], [3.678, -3.924, 14.877], [7.526, -3.881, 14.798], [1.736, -4.742, 14.639], [5.58, -3.056, 14.708], [4.41, -0.39, 13.86], [0.564, -2.208, 13.822], [3.259, -3.028, 12.896], [7.093, -4.774, 12.868], [2.04, -0.412, 12.001], [5.874, -2.189, 12.003], [3.964, -1.281, 11.969], [0.124, -1.321, 11.947], [6.633, -3.894, 11.023], [2.797, -3.898, 11.032], [4.71, -4.764, 11.035], [0.873, -3.04, 11.025], [7.377, -0.422, 10.085], [3.537, -2.176, 10.085], [6.082, -3.032, 9.182], [2.242, -4.761, 9.183], [4.942, -0.327, 8.243], [1.103, -2.272, 8.242], [6.859, -1.285, 8.284], [3.019, -1.313, 8.284], [3.2, -4.058, 5.502], [7.039, -3.735, 5.5], [0.01, -4.768, 7.279], [3.85, -3.025, 7.279], [2.428, -0.471, 6.526], [6.268, -2.126, 6.526], [1.415, -3.071, 5.757], [5.256, -4.722, 5.756], [8.878, -5.218, 17.464], [13.799, -7.16, 17.522], [11.309, -3.571, 17.59], [11.446, -6.106, 17.588], [8.725, -7.836, 17.369], [13.847, -4.482, 17.621], [10.042, -7.051, 19.531], [7.549, -3.547, 19.515], [12.629, -5.343, 19.637], [10.054, -4.456, 19.599], [7.502, -6.152, 19.507], [12.619, -7.947, 19.621], [8.8, -5.348, 21.598], [13.919, -7.08, 21.598], [11.36, -3.616, 21.598], [11.36, -6.214, 21.598], [8.8, -7.945, 21.598], [13.919, -4.482, 21.598], [10.08, -7.08, 23.695], [7.52, -3.616, 23.695], [12.64, -5.348, 23.695], [10.08, -4.482, 23.695], [7.52, -6.214, 23.695], [12.64, -7.945, 23.695]]}, "run_times": ["search of a film's placings with PET-MAD (60 atoms): 53 s on 16 vCPUs (AMD EPYC).", "r²SCAN+rVV10 relaxation of a slab, 5 runs (24 to 60 atoms): 35 to 104 s each on 16 vCPUs (AMD EPYC)."]}